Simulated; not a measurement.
{"formula": "AgTe3", "space_group": "Im-3m", "property": "orbital make-up of the electronic states", "method": {"name": "r²SCAN+rVV10, with Löwdin's projections of the states", "program": "our DFT code", "known_error": "In our tests on 61 crystals, our DFT code and VASP agreed within 0.05 eV on a centre and 1 point on a share nine times in ten, but another choice of orbitals often changes a share by 10 to 60% of itself, and typically moves a centre by 0.1 eV, or by 0.3 for an early metal's d and 0.7 for a metal's p."}, "notes": ["Our DFT code projects the states on free atoms' orbitals, made orthogonal by Löwdin's method, and our own script averages over energy, so counts and shares are approximate.", "A shell's centre is the mean energy of the middle 80% of its filled states, over all its element's atoms, and its marks are the means around their 10% and 90% points. Its count includes its share of the bonds, so a formally empty shell has one too.", "Energies are from the Fermi level, and states are counted down to −12 eV, or −17 for Te 5s and Te 5p. A shell may have gaps between its marks, so its centre is a mean and needn't be a level. Weight in a distant band can pull a mark far out, and the centre too.", "Densities of states are of both spins, and are converged to about 5%, except beside narrow peaks and in dips. Those at the Fermi level are averaged over about 0.1 eV, so beside a steep edge they take in its tail.", "The rest of the states lies in shells that aren't named, such as most elements' outer s, or in no orbital, as between the atoms. Most metals' empty p shells aren't projected on, so their neighbours' counts and shares take in part of that weight.", "These states are calculated without spin–orbit coupling, which would split Te 5p.", "The remaining notes are on the crystal's structure and ground state.", "The measured crystal that matches it was made under high pressure, and may be only metastable at normal pressure."], "values": {"filled_shells": {"Ag 4d": {"electrons_per_atom": 9.9, "centre_eV": -4.08, "lower_mark_eV": -4.9, "upper_mark_eV": -3.0}, "Te 5s": {"electrons_per_atom": 1.9, "centre_eV": -11.53, "lower_mark_eV": -13.3, "upper_mark_eV": -6.7}, "Te 5p": {"electrons_per_atom": 4.2, "centre_eV": -3.28, "lower_mark_eV": -6.6, "upper_mark_eV": -0.7}}, "states_at_the_fermi_level_per_eV_per_atom": 0.61, "mean_states_per_eV_per_atom_in_ranges_from_the_fermi_level": {"−1.5 to 0 eV": 0.54, "−0.3 to 0 eV": 0.55, "0 to 0.3 eV": 0.39, "0 to 1.5 eV": 0.32}, "shares_at_the_fermi_level_percent": {"Te 5p": 83, "Ag 4d": 8, "Te 5s": 4, "the rest": 5}, "states_at_the_fermi_level_per_eV_per_atom_of_its_element": {"Ag 4d": 0.19, "Te 5s": 0.035, "Te 5p": 0.67}}, "structure": {"cell": {"a": 6.074}, "sites": [["Ag", "2a", 0, 0, 0], ["Te", "6b", 0, 0.5, 0.5]], "relaxed_in": "r²SCAN+rVV10", "starting_structure": "a measured one from the Crystallography Open Database"}, "ground_state": {"method": "r²SCAN+rVV10", "program": "our DFT code", "energy_above_hull_meV_per_atom": 11, "magnetic_order": "none"}, "notes_on_the_results": {"notes": ["Within 1.5 eV of the Fermi level the density of states, per eV and atom and averaged over about 0.1 eV, is highest (0.70) at −1.10 eV. Within 1.5 eV of the Fermi level it is lowest (0.26) at +0.90 eV.", "The remaining notes are on the crystal's structure and ground state.", "The crystal's relaxation began in space group R3m with 4 atoms in the primitive cell, and ended within 0.03 Å of the higher symmetry of space group Im-3m."]}, "run_times": {"this_property": ["Our DFT code, r²SCAN+rVV10 single point with density of states (4 atoms, 8×8×8 k-mesh, 15×15×15 k-mesh for the density of states): 15 s on 16 vCPUs (AMD EPYC)."]}}